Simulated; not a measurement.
{"formula": "Ca4Al6O12Te", "space_group": "I-43m", "property": "relaxed structure and formation energy", "method": {"name": "r²SCAN", "program": "dft", "known_error": "On oxides and halides in our tests, it missed measured formation enthalpies by 0.07 eV per atom and volumes by 1% on average. Its competing phases and elements may have used one too. Put on one zero, their energies agreed within 0.13 meV per atom in nine of ten, but about one magnetic run in fifty ended in another state."}, "notes": ["A learned potential took the relaxation's first steps, and DFT finished it. No distortion of lower symmetry was looked for, except any that an order of spins or orbitals brings, so the crystal may be unstable against one.", "The values with spin–orbit coupling rest on a further run, with no atom moved. All the others leave it out.", "The hull is built from a list of measured and predicted phases of these elements, in the same method. Most of those were relaxed by a learned potential and then loosely by DFT, which in a few left the potential's cell as it was.", "Our list of phases has no other structure of this formula, so none was compared.", "The gap in r²SCAN is typically 20 to 30% too narrow, by our tests.", "With spin–orbit coupling a gap in r²SCAN is usually too narrow, so it needn't be nearer the real one than the gap without."], "structure": {"cell": {"a": 9.161}, "sites": [["Ca", "8c", 0.1968, 0.1968, 0.1968], ["Al", "12d", 0.25, 0.5, 0], ["O", "24g", 0.1504, 0.1504, 0.4371], ["Te", "2a", 0, 0, 0]], "relaxed_in": "r²SCAN", "before_relaxation": {"source": "a calculated one from the Materials Project", "space_group": "I-43m", "cell": {"a": 9.235}, "sites": [["Ca", "8c", 0.1952, 0.1952, 0.1952], ["Al", "12d", 0.25, 0.5, 0], ["O", "24g", 0.1497, 0.1497, 0.4354], ["Te", "2a", 0, 0, 0]]}}, "values": {"formation_energy_eV_per_atom": -3.21, "energy_above_hull_meV_per_atom": 0, "cohesive_energy_eV_per_atom": 6.09, "band_gap_eV": 3.67, "gap_is_direct": true, "least_direct_gap_eV": 3.67, "density_g_per_cm3": 2.77, "volume_Å3_per_atom": 16.71, "magnetic_order": "none", "formation_energy_with_spin_orbit_eV_per_atom": -3.209, "band_gap_with_spin_orbit_eV": 3.48, "least_direct_gap_with_spin_orbit_eV": 3.48, "dimensions_of_bonding": 3, "is_polar": false, "nearest_neighbours_Å": {"Al–O": 1.75, "Ca–O": 2.28, "Ca–Te": 3.12}, "neighbours": {"Ca": "6 O (3 at 2.28 and 3 at 3.09 Å) and 1 Te at 3.12 Å", "Al": "4 O at 1.75 Å [AlO₄ tetrahedron, angles 106 to 117°]", "O": "2 Al at 1.75 Å (135° apart) and 2 Ca at 2.28 and 3.09 Å", "Te": "4 Ca at 3.12 Å"}, "shortest_distances_of_other_pairs_Å": {"Al–Al": 3.24, "Ca–Al": 3.35}, "lowest_mixture_of_other_formulas": [{"formula": "CaAl2O4", "space_group": "P2_1/m", "share_of_atoms": 0.913, "formation_energy_eV_per_atom": -3.327, "structure_is_from": "the Materials Project"}, {"formula": "CaTe", "space_group": "Fm-3m", "share_of_atoms": 0.087, "formation_energy_eV_per_atom": -1.925, "structure_is_from": "the Materials Project"}], "energy_above_that_mixture_meV_per_atom": -5}, "notes_on_the_results": {"notes": ["Through its 6 O and 1 Te, Ca shares edges with 6 Al, and corners with 9 Ca. Through its 4 O, Al shares edges with 4 Ca, and corners with 4 Al (Al–O–Al 135°).", "The formation energy is relative to fcc Ca, fcc Al, O₂ molecules and trigonal Te.", "The relaxed crystal is itself among the listed phases, one from the Materials Project, and the Materials Project or the COD lists a sample in its space group.", "No moments survive from a start with parallel spins.", "The band gap is direct, at Γ. The valence bands are as high at N, to within 0.01 eV."]}, "run_times": {"relaxation_and_ground_state": ["r²SCAN single point, 3 runs (23 atoms): from 7 s (3×3×3 k-mesh) to 14 s (3×3×3 k-mesh, spin-polarised) on 4 vCPUs (AMD EPYC), summing to 33 s.", "r²SCAN relaxation (23 atoms, 3×3×3 k-mesh, 5 steps): 13 s on 4 vCPUs (AMD EPYC).", "r²SCAN single point with band energies, 2 runs (23 atoms, 3×3×3 k-mesh): 11 s (bands at 7 k-points) and 15 s (bands at 20 k-points) on 4 vCPUs (AMD EPYC).", "r²SCAN+SOC single point with band energies, 2 runs (23 atoms, 3×3×3 k-mesh): 16 s (with a search for the band edges over many further k-points) and 23 s (bands at 8 k-points) on 16 vCPUs (AMD EPYC).", "Together these used 15 vCPU-minutes."]}}